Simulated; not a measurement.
{"formula": "KCaF3", "space_group": "Pnma", "property": "point defect", "of": {"defect": "Ca on K's site"}, "method": {"name": "HSE06 supercell at one k-point, with the atoms held where r²SCAN left them after a search in PBEsol, and corrected for its size", "program": "VASP 6.6.1, with our DFT code for the band gap and the permittivities, and pydefect 0.10.1 for the correction"}, "notes": ["Charges from +1 to −1 were calculated, in a supercell of 80 atoms whose images lie 12.2 Å apart. There, at one mean-value k-point, away from Γ, VASP relaxed eleven defect structures with PBEsol, and then, with r²SCAN, the best at each charge that the defect held. A relaxation stops, often at its first step in the second functional, once it is predicted to gain under 4 meV more in the first or 8 meV in the second, and that gain is counted. One that runs out of steps may have up to 50 meV left. The size correction (after Kumagai and Oba) uses a static permittivity of 7.2 to 10.0 by axis.", "This Ca has its usual valence at a charge of +1, so at −1 the last electrons may be trapped on the host's atoms beside it. Only the nearest neighbours are listed, so longer bonds may be left out.", "The remaining notes are on the crystal's structure and ground state.", "The gap of a halide in r²SCAN is typically 25 to 35% too narrow, by our tests."], "caution": "Some of these results are doubtful; see the notes after them.", "structure": {"cell": {"a": 6.227, "b": 8.697, "c": 6.113}, "sites": [["K", "4c", 0.0422, 0.25, 0.4891], ["Ca", "4a", 0, 0, 0], ["F", "4c", 0.4719, 0.25, 0.5831], ["F", "8d", 0.2096, 0.5443, 0.708]], "relaxed_in": "r²SCAN", "starting_structure": "a calculated one from the Materials Project"}, "values": {"host_band_gap_eV": 8.96, "stable_charges": null, "transition_levels": [{"charges": "+1/-1", "above_valence_band_eV": null, "below_conduction_band_eV": null}]}, "ground_state": {"method": "r²SCAN", "program": "our DFT code", "energy_above_hull_meV_per_atom": 1, "magnetic_order": "none"}, "notes_on_the_results": {"notes": ["VASP then ran HSE06 on three of the defect's structures and on the perfect cell, with the atoms held. Those are the states that were stable in r²SCAN or might become so, and the hybrid hasn't tested any other charge. The valence-band top is the perfect cell's highest level, moved by r²SCAN's step from its k-point to the true top, and the gap of 9.0 eV is HSE06's by our DFT code.", "As the Fermi level rises through the gap, the defect's charge seems to go from +1 to −1. (+1/−1) isn't settled: at a charge of 0, the study in r²SCAN, with self-interaction taken out, traps its electron, and the hybrid binds it less than that study does, and by under 0.6 eV if at all, on a structure from that study. Whatever that state's energy, the charges +1 and −1 cross 8.64 eV above the valence-band top and 0.33 eV below the conduction-band bottom, so the donor level is at least that deep. The charge of −1 may not be stable at all, since the state at a charge of 0 may lie lower.", "Counting from the valence-band top, the study from r²SCAN's energies, in the same gap, has (+1/0) at 8.01 eV. That study's energy at a charge of 0 isn't plain r²SCAN's, whose self-interaction tends to spread a carrier. The trapped electron's energy is taken from its orbital, as calculated in the same structure without that carrier. Not all of that study's levels are settled.", "At a charge of +1, it has 8 F at 2.33 to 2.88 Å, where K had 8 F at 2.65 to 3.07 Å. At a charge of −1, it has 4 F at 2.29 to 2.44 Å, where K had 8 F at 2.65 to 3.07 Å (of which 5 F are now 3.74 to 4.48 Å away), and lies 0.9 Å off the site, and one F atom has moved 0.9 Å away from the defect's site.", "With self-interaction taken out, the study in r²SCAN traps an electron 0.95 eV from the conduction-band bottom, at a charge of 0. Methods can differ by half an eV or more on such a carrier, even on one structure.", "These further numbers aren't settled. A state at a charge of 0 isn't counted, since a carrier is bound less than in r²SCAN with its self-interaction taken out. If it is counted, then by HSE06's own states, at +1, 0 and −1, (+1/0) lies 0.01 eV inside the conduction band.", "No starting structure put a second electron into the first one's distortion, so a state with two may lie lower than any here, which would deepen its level or add one.", "HSE06 often makes so wide a gap too narrow, by a few tenths of an eV or, in the widest, by over 2 eV, so levels may lie further from one edge or both than is given, and one just inside the true gap may be missed.", "The remaining notes are on the crystal's structure and ground state.", "Learned potentials relaxed some other structures of this formula and put them higher, and DFT didn't calculate them, so one may still be lower."], "on_the_method": {"known_error": "This sort of defect wasn't checked systematically, but donors' levels deeper than 0.1 eV were 0.3 eV from measured ones on average, and anion vacancies' 0.5 eV."}}, "run_times": {"this_property": ["Our DFT code, r²SCAN single point (20 atoms, 36 k-points): 8 s on 4 vCPUs (AMD EPYC).", "Our DFT code, HSE06 single point with band energies (20 atoms, 3×3×3 k-mesh, bands at 2 k-points): 80 s on 16 vCPUs (AMD EPYC).", "Our DFT code, r²SCAN single point with band energies (20 atoms, 64 k-points, bands at 4 k-points): 18 s on 4 vCPUs (AMD EPYC).", "Our DFT code, r²SCAN DFPT Γ-point phonons, permittivity and Born charges with their ground state (20 atoms, 36 k-points, further k-points of its own for the field's response): 34 s on 16 vCPUs (AMD EPYC).", "pydefect, finite-size charge corrections, 15 runs: 2 to 3 s each on 4 vCPUs, summing to 35 s.", "Its runs, timed or not, include those on the perfect crystal, and the semilocal search for the defect's structures."]}}